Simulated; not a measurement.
{"series": "The resistance of the Σ57 (558)[1-10] symmetric tilt boundary in cubic conductors", "what_changes": "the conductor, and with it any crystal structure and the boundary's lowest form, such as which element lies on its plane", "about": "These values are gathered from the members' own records, and the series may have further members that aren't given here. A pair of members is compared in the methods that have both. The methods disagree on it if two put it in opposite orders, each by more than any stated margin, and it's otherwise too close to tell if one is within that margin. Signs are counted likewise. A percentage is null where the mean size is within the margin. Agreement between methods doesn't show that they're right.", "quantities": [{"quantity": "the specific resistance at 300 K, in fΩ m²", "methods_and_checks": [{"for": ["Mo (bcc)", "Nb (bcc)"], "about": "Landauer transmission from plane-wave DFT, in r²SCAN, PBEsol and LAK (the meta-GGA of Lebeda, Aschebrock and Kümmel), across one flat, ordered boundary that r²SCAN relaxed from potentials' proposals. The resistance leaves out the perfect crystals' ballistic one. This method missed its lab check. As a share of what measured polycrystals show for each boundary crossed, which is itself uncertain by up to twofold, the median resistance of clean coincidence boundaries was about 90% in Al, 20% in Cu and 20% in Ni. Against less certain measurements it was about 50% in Au and 80% in Mo. Aluminium's coherent twin resisted 9 times as much as in its one measurement, in each of two programs. Earlier studies by this method missed too, as real boundaries in bulk metals resisted more than the calculated ones."}, {"for": ["Ta (bcc)", "W (bcc)"], "about": "Landauer transmission from plane-wave DFT, in r²SCAN, PBEsol, LAK (the meta-GGA of Lebeda, Aschebrock and Kümmel) and PBEsol+SOC (with spin–orbit coupling), across one flat, ordered boundary that r²SCAN relaxed from potentials' proposals. The resistance leaves out the perfect crystals' ballistic one. This method missed its lab check. As a share of what measured polycrystals show for each boundary crossed, which is itself uncertain by up to twofold, the median resistance of clean coincidence boundaries was about 90% in Al, 20% in Cu and 20% in Ni. Against less certain measurements it was about 50% in Au and 80% in Mo. Aluminium's coherent twin resisted 9 times as much as in its one measurement, in each of two programs. Earlier studies by this method missed too, as real boundaries in bulk metals resisted more than the calculated ones."}], "members": [{"member": "Mo (bcc)", "note": "In the transmission's longer slab r²SCAN leaves a force of 0.14 eV/Å on a relaxed atom.", "r²SCAN": 0.699, "PBEsol": 0.672, "LAK": 0.731}, {"member": "Nb (bcc)", "note": "In the transmission's longer slab r²SCAN leaves a force of 0.11 eV/Å on a relaxed atom.", "r²SCAN": 0.504, "PBEsol": 0.488, "LAK": 0.527}, {"member": "Ta (bcc)", "note": "The bicrystal in which it was searched was distorted even in its grains' middles, so thicker grains may have another form.", "r²SCAN": 0.586, "PBEsol": 0.55, "LAK": 0.639, "PBEsol+SOC": 0.563}, {"member": "W (bcc)", "note": "In the transmission's longer slab r²SCAN leaves a force of 0.14 eV/Å on a relaxed atom.", "r²SCAN": 1.2, "PBEsol": 1.09, "LAK": 1.45, "PBEsol+SOC": 1.3}], "agreement": {"margin": 0.02, "all methods": {"on_each_member's_sign": {"agree": 4, "disagree": 0}, "on_each_pair's_order": {"agree": 6, "disagree": 0}}, "PBEsol against r²SCAN": {"on_each_member's_sign": {"agree": 4, "disagree": 0}, "on_each_pair's_order": {"agree": 6, "disagree": 0}, "mean_difference": -0.0472, "mean_absolute_difference_as_percent_of_the_mean_size": 6.3, "mean_absolute_difference_in_changes_between_members_as_percent_of_their_mean_size": 13.2}, "LAK against r²SCAN": {"on_each_member's_sign": {"agree": 4, "disagree": 0}, "on_each_pair's_order": {"agree": 6, "disagree": 0}, "mean_difference": 0.0895, "mean_absolute_difference_as_percent_of_the_mean_size": 12.0, "mean_absolute_difference_in_changes_between_members_as_percent_of_their_mean_size": 31.9}, "PBEsol+SOC against r²SCAN": {"on_each_member's_sign": {"agree": 2, "disagree": 0}, "on_each_pair's_order": {"agree": 1, "disagree": 0}, "mean_difference": 0.0385, "mean_absolute_difference_as_percent_of_the_mean_size": 6.9, "mean_absolute_difference_in_changes_between_members_as_percent_of_their_mean_size": 20.0}}}]}